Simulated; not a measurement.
{"formula": "SrCaNi4Si2", "space_group": "P-6m2", "property": "Bader charges", "method": {"name": "r²SCAN, with Bader's analysis of the density", "program": "our DFT code", "known_error": "In our tests on over 100 crystals, our DFT code's and VASP's mean charges of an element differed by 0.01 e in the median, and by about 0.3 e at most, in perchlorates, where our DFT code's match a calculation with all the electrons."}, "notes": ["A Bader charge is not an oxidation state: in a salt it's usually smaller, and in an alloy it also counts how the atoms share the space.", "Our own script averages the atoms' charges, and gives any maximum of the density on a bond between two like atoms of a non-metal or metalloid to those atoms.", "Electrons between the atoms, as in an electride, count as an atom's unless the density has a maximum there."], "structure": {"cell": {"a": 3.981, "c": 10.203}, "sites": [["Sr", "1a", 0, 0, 0], ["Ca", "1d", "1/3", "2/3", 0.5], ["Ni", "2g", 0, 0, 0.2944], ["Ni", "2h", "1/3", "2/3", 0.2231], ["Si", "2i", "2/3", "1/3", 0.2591]], "relaxed_in": "r²SCAN", "starting_structure": "a calculated one from the Open Quantum Materials Database"}, "values": {"mean_charges_e": {"Sr": 1.34, "Ca": 1.4, "Ni": -0.61, "Si": -0.15}, "mean_basin_volumes_Å3": {"Sr": 19.9, "Ca": 14.3, "Ni": 16.9, "Si": 19.1}}, "ground_state": {"method": "r²SCAN", "program": "our DFT code", "energy_above_hull_meV_per_atom": 7, "magnetic_order": "none"}, "run_times": {"this_property": ["Our DFT code, r²SCAN single point with Bader charges (8 atoms, 735 k-points): 31 s on 4 vCPUs (AMD EPYC)."]}}